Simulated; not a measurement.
{"formula": "Sc3Rh4Ga8", "space_group": "Fm-3m", "property": "optical response and colour of a metal", "method": {"name": "r²SCAN", "program": "dft", "known_error": "In our tests on 21 metals, its reflectance near 633 nm missed the measured one by 4 percentage points in the median, but by 19 to 28 in copper, TiN and AuAl₂, and in an earlier test by 38 in VN."}, "notes": ["The spectrum is that of independent particles, without local fields or spin–orbit coupling. The free electrons' damping isn't calculated, but taken as 0.1 eV. The transitions between bands are smeared by 0.1 eV, and their lifetimes, which would smooth peaks and dips, are left out.", "A reflectance is a flat surface's at normal incidence, and the colour is that of its mirror reflection in daylight. They and ε are means over polarisations. The film is free-standing and has that mean ε, and the sunlight is AM1.5G. The sphere is far smaller than the wavelength, and a value for a range is a mean over photon energy. The dip is the lowest clear local minimum from 390 to 750 nm, and its place is only rough.", "The lowest plasmon is taken as the first energy at which ε₁ rises through zero with an ε₂ under 2, or under 5 if that zero is sharp. The strongest peak of energy loss can lie far higher. Over 8 eV ε₁ often grazes zero, so the plasmon can be many eV wide, and another zero could have counted. Its energy hasn't been tested against measurement."], "structure": {"cell": {"a": 12.345}, "sites": [["Sc", "24e", 0.2265, 0, 0], ["Rh", "4a", 0, 0, 0], ["Rh", "4b", 0.5, 0.5, 0.5], ["Rh", "24d", 0, 0.25, 0.25], ["Ga", "32f", 0.1473, 0.1473, 0.1473], ["Ga", "32f", 0.373, 0.373, 0.373]], "relaxed_in": "r²SCAN", "starting_structure": "a calculated one from the Alexandria database"}, "values": {"unscreened_plasma_energy_of_free_electrons_eV": 3.46, "lowest_plasmon_eV": 15.76, "interband_onset_eV": null, "reflectance_percent": {"450 nm": 43, "550 nm": 47, "633 nm": 46, "650 nm": 48}, "permittivity_at_633_nm": {"ε1": 2.1, "ε2": 15}, "dip_in_reflectance": {"wavelength_nm": 400, "reflectance_percent": 38}, "interband_ε2": {"0.5 eV": 80, "0.75 eV": 38, "1 eV": 22, "1.25 eV": 16, "1.5 eV": 18, "2 eV": 15, "3 eV": 11, "5 eV": 11}, "colour_CIELAB": {"L*": 74, "a*": -3, "b*": 4, "C*": 5}, "sunlight_absorbed_by_an_opaque_piece_percent": 46, "daylight_through_a_10_nm_film_percent": 29, "absorption_of_a_small_sphere_in_water_um2_per_um3": {"400 to 700 nm": 17, "700 to 1350 nm": 7.2}, "mean_interband_ε2_from_800_to_2500_nm": 31}, "ground_state": {"method": "r²SCAN", "program": "dft", "energy_above_hull_meV_per_atom": 36, "magnetic_order": "none"}, "notes_on_the_results": {"notes": ["The mean ε₁ first rises through zero at 1.36 eV, but with an ε₂ of 17 that is too damped to count as a plasmon. The lowest zero that is sharp, or has little loss, is the plasmon at 15.76 eV.", "The mean ε₂ of the transitions between bands is already over 1 at 0.3 eV, the lowest energy that is looked at, so no onset is given. A clear window, in which it stays under 1 just above the plasmon, is looked for only where the plasmon lies under 5 eV.", "The absorption of a small sphere of it in water has no strong, clear peak between 0.5 and 5 eV, but rises to 46 μm² per μm³ by 5 eV. The sphere's plasmon needs ε₁ near −3.5 and a small ε₂."]}, "run_times": {"this_property": ["r²SCAN single point with independent-particle optics (30 atoms, 5×5×5 k-mesh, 418 bands, k·p interpolation between the k-points): 6.5 min on 4 vCPUs (Intel Xeon)."]}}